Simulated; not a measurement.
{"formula": "BaZnBi2", "space_group": "I4/mmm", "property": "surface energy and work function", "of": {"face": "(0 0 1)", "terminations": ["half a plane of Ba, with Bi at 1.45 Å beneath it as cut", "half a plane of Ba, with 2 Bi at 2.85 Å beneath it as cut"]}, "method": {"name": "r²SCAN+rVV10 on a slab", "program": "dft", "known_error": "In our r²SCAN tests, work functions were 0.2 eV too low on average and up to 0.7 (37 faces of 16 crystals), and five elements' mean surface energies within 21% of measurement; compounds' are untested."}, "notes": ["The surface stress is rough: in our test on one face of a metal, it went from 0.8 to 1.9 N/m with the mesh and the thickness.", "The cut leaves half of one plane on each side, and a face that ends in a whole plane can have very different values.", "The cut breaks 18.8 Ba–Bi (3.56 to 3.66 Å) and 9.4 Ba–Zn (3.87 Å) bonds per nm², for the two new faces together.", "The slab's two sides differ, so its energy and stress are their means, and any pair of numbers is in the order of the terminations.", "The slab is bare and stoichiometric. A learned potential (PET-OMat) chose its cut and starting positions, from which r²SCAN+rVV10 relaxed it, with its middle held. A reconstruction may have been missed, and no other thickness was tried.", "The values leave out spin–orbit coupling."], "caution": "Some of these results are doubtful; see the notes after them.", "values": {"mean_surface_energy_J_per_m2": 0.73, "work_function_eV": [2.36, 2.12], "mean_tensile_surface_stress_averaged_over_directions_N_per_m": 0.1, "outer_atoms_move_out_from_slab_middle_A": [{"Ba": -0.59}, {"Ba": -0.54}]}, "structure": {"cell": {"a": 4.608, "c": 23.812}, "sites": [["Ba", "4e", 0, 0, 0.1196], ["Zn", "4d", 0, 0.5, 0.25], ["Bi", "4c", 0, 0.5, 0], ["Bi", "4e", 0, 0, 0.3197]], "relaxed_in": "r²SCAN+rVV10", "starting_structure": "a calculated one from the Materials Project", "slab": {"atoms": 16, "thickness_A": 11.9, "surface_cell": {"a": 4.61, "b": 9.22, "gamma": 90.0}}}, "ground_state": {"method": "r²SCAN+rVV10", "program": "dft", "energy_above_hull_meV_per_atom": 1, "magnetic_order": "none"}, "notes_on_the_results": {"notes": ["Relaxing moves Bi atoms by up to 1.8 Å, so the values are of a face that has rearranged, and may no longer end as it was cut."]}, "run_times": {"this_property": ["The learned potential PET-OMat, first guess at the structure, which DFT may not use (8 atoms): 13 s on 4 vCPUs (Intel Xeon).", "The learned potential PET-OMat, screening and relaxations of candidate slabs, 3 runs (at most 112 atoms): from 27 s (1 face) to 4.7 min (14 faces) on 16 vCPUs, summing to 6.1 min.", "r²SCAN+rVV10 relaxation in a fixed cell, 5 runs (cell with vacuum): from 56 s (16 atoms, 32 k-points, 11 steps) to 2.5 min (48 atoms, 16 k-points, 6 steps) on 16 vCPUs (AMD EPYC), summing to 8.0 min.", "r²SCAN+rVV10 single point, 10 runs: from 30 s (16 atoms, 72 k-points, cell with vacuum) to 2.0 min (48 atoms, 24 k-points, cell with vacuum) on 16 vCPUs (AMD EPYC), summing to 9.8 min.", "Together these used 6.4 vCPU-hours.", "These runs were for 5 cuts of its faces together."]}}